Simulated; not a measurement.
{"formula": "Tl4PbTe3", "space_group": "I4/mcm", "property": "relaxed structure and ground state", "method": {"name": "revPBE", "program": "dft", "in_general": "The crystal is relaxed with density functional theory in a plane-wave PAW code, using revPBE, a GGA functional, with spin. DFT starts from a learned potential's guess (PET-MAD or PET-OMat) where that lies near the starting structure, and from the starting structure too where the guess goes far. A few collinear magnetic orders are tried wherever a moment survives, and the relaxation keeps the starting symmetry unless such an order lowers it. All this is at 0 K, for perfectly ordered crystals, without zero-point energy, spin–orbit coupling, a Hubbard U or long-range dispersion forces.", "caveats": ["Spin–orbit coupling, which is left out, may narrow or close this gap. In our tests on 186 insulators with lead, pooled over methods from PBE and r²SCAN to hybrids and G₀W₀, it took 0.3 eV off the gap in the median, and up to 1.4."]}, "structure": {"cell": {"a": 9.117, "c": 13.77}, "sites": [["Tl", "16l", 0.1466, 0.6466, 0.1561], ["Pb", "4c", 0, 0, 0], ["Te", "4a", 0, 0, 0.25], ["Te", "8h", 0.3337, 0.8337, 0]], "relaxed_in": "revPBE", "starting_structure": "a measured one from the Crystallography Open Database", "before_relaxation": {"space_group": "I4/mcm", "cell": {"a": 8.849, "c": 13.059}, "sites": [["Tl", "16l", 0.1476, 0.6476, 0.162], ["Pb", "4c", 0, 0, 0], ["Te", "4a", 0, 0, 0.25], ["Te", "8h", 0.336, 0.836, 0]]}}, "values": {"volume_Å3_per_atom": 35.77, "density_g_per_cm3": 8.17, "formation_energy_eV_per_atom": -0.348, "band_gap_eV": 0.26, "least_direct_gap_eV": 0.26, "magnetic_order": "none"}, "measured": ["Measured at an unlisted temperature: a = 8.849 Å and c = 13.059 Å (Inorganic Materials (USSR) 24, 1265, 1988; COD 1539243). The relaxed volume is 11.9% larger. In the measured cell, the relaxed fractional coordinates put every atom within 0.08 Å of its measured place."], "notes_on_the_results": {"notes": ["Relaxed Tl₄PbTe₃: space group I4/mcm, 16 atoms in the primitive cell, 35.77 Å³ per atom, 8.17 g/cm³", "Neighbours: Tl has 5 Te (1 at 3.23, 2 at 3.58 and 2 at 3.72 Å) and 4 Tl (1 at 3.71, 2 at 3.72 and 1 at 3.78 Å). Pb has 6 Te (4 at 3.40 and 2 at 3.44 Å) [PbTe₆ octahedron]. Te1 has 2 Pb at 3.44 Å and 8 Tl at 3.72 Å. Te2 has 6 Tl (2 at 3.23 and 4 at 3.58 Å) and 2 Pb at 3.40 Å.", "Formation energy: −0.348 eV per atom, from hcp Tl (space group P6_3/mmc), fcc Pb (space group Fm-3m) and trigonal Te (space group P3_121).", "Magnetism: no moments survive from a start with parallel spins.", "Band gap (revPBE): 0.26 eV, direct, at Γ. Spin–orbit coupling, which is left out, may narrow or close this gap. In our tests on 186 insulators with lead, pooled over methods from PBE and r²SCAN to hybrids and G₀W₀, it took 0.3 eV off the gap in the median, and up to 1.4."]}, "run_times": {"this_calculation": ["revPBE single point, 3 runs (16 atoms): from 8 s (3×3×3 k-mesh, light settings) to 16 s (16 k-points, spin-polarised) on 4 vCPUs (Intel Xeon), summing to 37 s.", "revPBE relaxation, 2 runs (16 atoms, 75 k-points): 12 s (6 steps) and 17 s (2 steps) on 16 vCPUs (AMD EPYC).", "revPBE single point with band energies (16 atoms, 75 k-points, bands at 42 k-points): 11 s on 16 vCPUs (Intel Xeon).", "revPBE single point with band energies (16 atoms, 75 k-points, bands at 3 k-points): 23 s on 4 vCPUs (Intel Xeon).", "Together these used 15 vCPU-minutes."]}}